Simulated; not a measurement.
{"formula": "Cs2BeHfS4", "space_group": "Fddd", "property": "relaxed structure and formation energy", "method": {"name": "r²SCAN+rVV10", "program": "dft"}, "notes": ["A learned potential took the relaxation's first steps, and DFT finished it. No distortion of lower symmetry was looked for, except any that an order of spins or orbitals brings, so the crystal may be unstable against one.", "The values with spin–orbit coupling rest on a further run, with no atom moved. All the others leave it out.", "The hull is built from a list of measured and predicted phases of these elements, in the same method. Most of those were relaxed by a learned potential and then loosely by DFT, which in a few left the potential's cell as it was.", "In our tests the cohesive energies of 22 transition metals missed by 0.4 eV per atom on average, and a compound carries its elements' errors in proportion.", "The formation energy is relative to bcc Cs, hcp Be, hcp Hf and orthorhombic S₈.", "Our list of phases has no other structure of this formula, so none was compared.", "The gap in r²SCAN+rVV10 is typically 20 to 30% too narrow, by our tests."], "structure": {"origin_choice": 2, "cell": {"a": 5.661, "b": 13.914, "c": 24.891}, "sites": [["Cs", "16g", 0.125, 0.125, 0.449], ["Be", "8a", 0.125, 0.125, 0.125], ["Hf", "8b", 0.125, 0.125, 0.625], ["S", "32h", 0.099, 0.2849, 0.325]], "relaxed_in": "r²SCAN+rVV10", "before_relaxation": {"source": "a calculated one from the Alexandria database", "space_group": "Fddd", "origin_choice": 2, "cell": {"a": 5.677, "b": 14.482, "c": 25.684}, "sites": [["Cs", "16g", 0.125, 0.125, 0.4491], ["Be", "8a", 0.125, 0.125, 0.125], ["Hf", "8b", 0.125, 0.125, 0.625], ["S", "32h", 0.0977, 0.2876, 0.3264]]}}, "values": {"formation_energy_eV_per_atom": -1.561, "energy_above_hull_meV_per_atom": 85, "cohesive_energy_eV_per_atom": 4.62, "band_gap_eV": 3.24, "gap_is_direct": false, "least_direct_gap_eV": 3.34, "density_g_per_cm3": 3.94, "volume_Å3_per_atom": 30.63, "magnetic_order": "none", "formation_energy_with_spin_orbit_eV_per_atom": -1.562, "band_gap_with_spin_orbit_eV": 3.23, "least_direct_gap_with_spin_orbit_eV": 3.33, "dimensions_of_bonding": 3, "is_polar": false, "nearest_neighbours_Å": {"Be–S": 2.18, "Hf–S": 2.36, "Cs–S": 3.54}, "neighbours": {"Cs": "8 S at 3.54 to 3.81 Å", "Be": "4 S at 2.18 Å [BeS₄ tetrahedron]", "Hf": "4 S at 2.36 Å [HfS₄ tetrahedron, angles 97 to 116°]", "S": "1 Be at 2.18 Å, 1 Hf at 2.36 Å and 4 Cs at 3.54 to 3.81 Å"}, "shortest_distances_of_other_pairs_Å": {"Be–Hf": 2.83}, "lowest_mixture_of_other_formulas": [{"formula": "Cs2HfS3", "space_group": "Cmcm", "share_of_atoms": 0.75, "formation_energy_eV_per_atom": -1.783, "structure_is_by_analogy": true}, {"formula": "BeS", "space_group": "F-43m", "share_of_atoms": 0.25, "formation_energy_eV_per_atom": -1.237, "structure_is_from": "the Materials Project"}], "energy_above_that_mixture_meV_per_atom": 85}, "notes_on_the_results": {"notes": ["Through its 4 S, Be shares edges with 2 Hf. Through its 4 S, Hf shares edges with 2 Be. That count leaves out Cs.", "No moments survive from a start with parallel spins.", "The band gap is indirect, from Γ to a point near k = (0.05, 1, 1). The least direct gap lies at Γ. Here k is in the reciprocal axes of the conventional cell."], "on_the_method": {"known_error": "On compounds with a large volume per atom in our tests, it missed measured formation enthalpies by 0.06 eV per atom and volumes by 1.7% on average. Its competing phases and elements may have used any of our builds. Put on one zero, their energies agreed within 0.13 meV per atom in nine of ten, but about one magnetic run in fifty ended in another state."}}, "run_times": {"relaxation_and_ground_state": ["The learned potential PET-MAD, first guess at the structure, which DFT may not use (16 atoms): 17 s on 4 vCPUs (AMD EPYC).", "r²SCAN+rVV10 single point, 2 runs (16 atoms, 20 k-points): 18 s and 34 s (spin-polarised) on 4 vCPUs (Intel Xeon).", "r²SCAN+rVV10 single point (16 atoms, 80 k-points): 10 s on 16 vCPUs (Intel Xeon).", "r²SCAN+rVV10 relaxation (16 atoms, 20 k-points, 5 steps): 11 s on 16 vCPUs (Intel Xeon).", "r²SCAN+rVV10 single point with band energies, 2 runs (16 atoms, 20 k-points): 11 s (bands at 63 k-points) and 12 s (bands at 18 k-points) on 16 vCPUs (Intel Xeon).", "r²SCAN+rVV10 single point with band energies (16 atoms, 20 k-points, bands at 14 k-points): 27 s on 4 vCPUs (Intel Xeon).", "r²SCAN+rVV10+SOC single point with band energies (16 atoms, 20 k-points, bands at 9 k-points): 20 s on 16 vCPUs (Intel Xeon).", "Together these used 23 vCPU-minutes."]}}